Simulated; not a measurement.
{"formula": "Ir0.5Rh0.5O2", "space_group": "P4_2/mnm", "property": "random alloy", "of": {"alloy": "Ir1-xRhxO2", "x": 0.5}, "method": {"name": "r²SCAN on a special quasirandom cell of 60 atoms, at 0 K and without the entropy of mixing", "program": "The DFT code, and icet 4.0 for the arrangement", "known_error": "We have no test on such alloys, and in our tests on eight alloys of two metals, the mixing energy missed the measured or fitted one by 17 meV per atom on average, and by 48 in Cu–Au."}, "notes": ["In our tests on metals, r²SCAN made strong magnets' moments 14% too large on average, and gave moments to many that have no magnetic order, which can also shift a mixing energy.", "Without a U, r²SCAN's gap in a compound with moments on an open d shell can be several times too narrow, or missing.", "The distances are means over each shared site's 6 nearest atoms.", "The formation energy is relative to fcc Ir, fcc Rh and O₂ molecules."], "values": {"mixing_energy_meV_per_atom": -17.9, "interaction_parameter_eV_per_shared_site": -0.215, "formation_energy_eV_per_atom": -0.97, "net_spin_moment_μB_per_atom": 0.03, "mean_sizes_of_spin_moments_in_atomic_spheres_μB": {"Ir": 0.08, "Rh": 0.1}, "density_g_per_cm3": 9.47, "volume_Å3_per_atom": 10.5, "volume_above_vegards_law_percent": -0.1, "mean_nearest_neighbour_distances_Å": {"Ir–O": 1.97, "Rh–O": 1.98}}, "structure": {"cell": {"a": 4.49, "c": 3.124}, "sites": [[{"Ir": 0.5, "Rh": 0.5}, "2a", 0, 0, 0], ["O", "4f", 0.3075, 0.3075, 0]], "relaxed_in": "r²SCAN", "starting_structure": "one between the relaxed IrO2 and RhO2, both begun in the structure of IrO2, which is a measured one from the Crystallography Open Database"}, "ground_state": {"method": "r²SCAN", "program": "dft", "energy_above_hull_meV_per_atom": 10}, "notes_on_the_results": {"notes": ["Among measured and predicted phases the hull is of RhIrO4 (Cmmm), and lies 28 meV per atom below the end members in this structure, from which the mixing energy is taken.", "The mixing energy takes the end members on the cell's own k-points, and would be −17.7 meV per atom with them on their usual meshes. In our tests on small cells of metals, the k-points left errors of up to 4 meV per atom in the mixing energy.", "The cell's spins were started in the ferromagnetic order that was found for RhO2. No other start was tried, so a lower state may exist, and a real alloy's spins may be disordered. The mixing energy is taken from each end member's own lowest state, which for IrO2 has no moments.", "The structure is the supercell's average, in IrO2's symmetry, and the atoms lie up to 0.02 Å from its sites. A learned potential took the relaxation's first steps, and DFT finished it.", "The crystal lies 10 meV per atom above another structure of this formula, one from OQMD in space group Cmmm. That structure has a formation energy of −0.981 eV per atom and 10.5 Å³ per atom, and is listed with 6 atoms in its primitive cell. On its own mesh of k-points, that structure's gap is zero in r²SCAN (a full calculation may find another magnetic order, and a gap that differs by about 1 eV)."]}, "run_times": {"this_property": ["r²SCAN single point, 10 runs: from 3 s (6 atoms, 432 k-points, light settings) to 11 s (12 atoms, 216 k-points, spin-polarised, light settings) on 4 vCPUs, summing to 68 s.", "r²SCAN single point (12 atoms, 216 k-points, spin-polarised, light settings): 6 s on 16 vCPUs (AMD EPYC).", "r²SCAN relaxation, 2 runs (6 atoms, 588 k-points, spin-polarised): 7 s (5 steps) and 7 s (6 steps) on 16 vCPUs (AMD EPYC).", "r²SCAN single point with band energies (6 atoms, 648 k-points, bands at 312 k-points): 10 s on 4 vCPUs (Intel Xeon).", "r²SCAN single point with density of states (6 atoms, 441 k-points, 3,528-point k-mesh for the density of states): 6 s on 4 vCPUs (AMD EPYC).", "r²SCAN+SOC single point with density of states (6 atoms, 441 k-points, 3,528-point k-mesh for the density of states): 8 s on 16 vCPUs (AMD EPYC).", "The learned potential PET-MAD, first guess at the structure, which DFT may not use (6 atoms): 14 s on 4 vCPUs (Intel Xeon).", "r²SCAN single point, 10 runs: from 4 s (6 atoms, 432 k-points, light settings) to 15 s (6 atoms, 1,408 k-points) on 4 vCPUs (AMD EPYC), summing to 89 s.", "r²SCAN single point, 5 runs: from 8 s (12 atoms, 216 k-points, spin-polarised, light settings) to 6.9 min (60 atoms, 168 k-points, spin-polarised) on 16 vCPUs (AMD EPYC), summing to 8.0 min.", "r²SCAN relaxation, 2 runs (6 atoms, 588 k-points): 8 s (6 steps) and 11 s (spin-polarised, 5 steps) on 4 vCPUs (AMD EPYC).", "r²SCAN relaxation, 3 runs (spin-polarised, 4 steps): from 15 s (12 atoms, 704 k-points) to 6.3 min (60 atoms, 80 k-points) on 16 vCPUs (AMD EPYC), summing to 13 min.", "r²SCAN single point with band energies (6 atoms, 1,408 k-points, bands at 328 k-points, spin-polarised): 8 s on 16 vCPUs (AMD EPYC).", "The learned potential PET-OMat, relaxations of the shaken end members, with the choice of their supercell (60 atoms): 27 s on 4 vCPUs (Intel Xeon).", "icet and the learned potential PET-OMat, search for a special quasirandom structure, and its relaxation to start DFT from (60 atoms): 21 s on 4 vCPUs (Intel Xeon).", "Together these used 5.9 vCPU-hours.", "Of these, the runs added for a random alloy's supercell (methods run: r²SCAN, a learned potential) used 5.9 vCPU-hours.", "A calculation may also rest on runs that weren't added for it.", "Its runs, timed or not, include those on its pure end members."]}}